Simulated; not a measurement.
{"formula": "Pb2GdAl3O8", "space_group": "Pn-3m", "property": "relaxed structure and formation energy", "method": {"name": "r²SCAN", "program": "dft", "known_error": "On oxides and halides in our tests, it missed measured formation enthalpies by 0.07 eV per atom and volumes by 1% on average. Its competing phases and elements may have used any of our builds. Put on one zero, their energies agreed within 0.13 meV per atom in nine of ten, but about one magnetic run in fifty ended in another state."}, "notes": ["A learned potential took the relaxation's first steps, and DFT finished it. No distortion of lower symmetry was looked for, except any that an order of spins or orbitals brings, so the crystal may be unstable against one.", "The values with spin–orbit coupling rest on a further run, with no atom moved and the spins started along c. All the others leave it out. In our tests on four compounds of Pb, formation energies lay 0.12 eV per atom below measured enthalpies on average without the coupling, and 0.03 below with it.", "The hull is built from a list of measured and predicted phases of these elements, in the same method. Most of those were relaxed by a learned potential and then loosely by DFT, which in a few left the potential's cell as it was.", "Without spin–orbit coupling, which lowers free atoms of Tl, Pb, Bi and Po, the cohesive energy is too high.", "A label such as O1 counts that element's sites, in the structure's order.", "Our list of phases has no other structure of this formula, so none was compared.", "The gap in r²SCAN is typically 20 to 30% too narrow, by our tests.", "With spin–orbit coupling a gap in r²SCAN is usually too narrow, so it needn't be nearer the real one than the gap without.", "r²SCAN can choose the wrong magnetic order, or give one to a crystal that really has none."], "caution": "Some of these results are doubtful; see the notes after them.", "structure": {"origin_choice": 2, "cell": {"a": 9.484}, "sites": [["Pb", "8e", 0.3836, 0.3836, 0.3836], ["Gd", "4b", 0, 0, 0], ["Al", "12f", 0.5, 0.25, 0.75], ["O", "8e", 0.1393, 0.1393, 0.1393], ["O", "24k", 0.0923, 0.0923, 0.7641]], "relaxed_in": "r²SCAN", "before_relaxation": {"source": "a measured one from the Crystallography Open Database", "space_group": "Pn-3m", "origin_choice": 2, "cell": {"a": 9.445}, "sites": [["Pb", "8e", 0.3836, 0.3836, 0.3836], ["Gd", "4b", 0, 0, 0], ["Al", "12f", 0.5, 0.25, 0.75], ["O", "8e", 0.1402, 0.1402, 0.1402], ["O", "24k", 0.0938, 0.0938, 0.7689]]}}, "values": {"formation_energy_eV_per_atom": -2.798, "energy_above_hull_meV_per_atom": 22, "cohesive_energy_eV_per_atom": 5.88, "band_gap_eV": 3.34, "gap_is_direct": false, "least_direct_gap_eV": 3.57, "density_g_per_cm3": 6.08, "volume_Å3_per_atom": 15.23, "magnetic_order": "ferromagnetic", "kind_of_order_is_decided_in_this_method": false, "net_moment_μB_per_formula_unit": 7.0, "formation_energy_with_spin_orbit_eV_per_atom": -2.758, "band_gap_with_spin_orbit_eV": 2.82, "dimensions_of_bonding": 3, "is_polar": false, "nearest_neighbours_Å": {"Al–O": 1.74, "Gd–O": 2.29, "Pb–O": 2.34}, "neighbours": {"Pb": "3 O at 2.34 Å [PbO₃ trigonal pyramid]", "Gd": "8 O (2 at 2.29 and 6 at 2.56 Å) [distorted GdO₈ hexagonal bipyramid]", "Al": "4 O at 1.74 Å [AlO₄ tetrahedron, angles 97 to 120°]", "O1": "1 Gd at 2.29 Å and 3 Pb at 2.34 Å", "O2": "2 Al at 1.74 Å (149° apart) and 1 Gd at 2.56 Å"}, "shortest_distances_of_other_pairs_Å": {"Gd–Al": 3.35, "Al–Al": 3.35, "Pb–Pb": 3.58, "Pb–Al": 3.86, "Pb–Gd": 3.96}, "lowest_mixture_of_other_formulas": [{"formula": "Gd3Al5O12", "space_group": "Ia-3d", "share_of_atoms": 0.476, "formation_energy_eV_per_atom": -3.519, "structure_is_from": "the Materials Project"}, {"formula": "PbO", "space_group": "P4/nmm", "share_of_atoms": 0.286, "formation_energy_eV_per_atom": -1.248, "structure_is_from": "the Materials Project"}, {"formula": "Al2O3", "space_group": "R-3c", "share_of_atoms": 0.238, "formation_energy_eV_per_atom": -3.308, "structure_is_from": "the Materials Project"}], "energy_above_that_mixture_meV_per_atom": 22}, "measured": ["Measured at an unlisted temperature: a = 9.445 Å (Zeitschrift für Naturforschung B 51, 883, 1996; COD 2002770). The relaxed volume is 1.2% larger. In the measured cell, the relaxed fractional coordinates put every atom within 0.05 Å of its measured place.", "Measured: volume 15.04 Å³/atom (diffraction)."], "notes_on_the_results": {"notes": ["The lowest orders that were compared lie within 1 meV per magnetic atom of each other, so in this method the crystal would order only below about 10 K, if at all, unless other pairs of spins couple more strongly.", "Through its 3 O, Pb shares edges with 3 Pb, and corners with 3 Gd. Through its 8 O, Gd shares edges with 6 Al, and corners with 6 Pb. Through its 4 O, Al shares edges with 2 Gd, and corners with 4 Al (Al–O–Al 149°).", "The formation energy is relative to fcc Pb, ferromagnetic hcp Gd, fcc Al and O₂ molecules.", "The relaxed crystal is itself among the listed phases, one from the Materials Project, and the Materials Project or the COD lists a sample in its space group.", "The magnetic order is undecided, since the lowest states are too close to rank with confidence.", "The band gap is indirect, from Γ to R. Both edges of the gap belong to the majority spin. The least direct gap within one spin lies at a point near k = (0.49, 0.4, 0.38). Here k is in the reciprocal axes of the conventional cell.", "Its band edges weren't searched for again with spin–orbit coupling, so its gap with that may be too wide."]}, "run_times": {"relaxation_and_ground_state": ["The learned potential PET-OMat, first guess at the structure, which DFT may not use (56 atoms): 9 s on 4 vCPUs (Intel Xeon).", "r²SCAN single point, 12 runs (spin-polarised): from 13 s (56 atoms, 3×3×3 k-mesh, light settings) to 44 s (56 atoms, 54 k-points) on 16 vCPUs, summing to 4.9 min.", "r²SCAN relaxation (56 atoms, 3×3×3 k-mesh, spin-polarised, 5 steps): 25 s on 16 vCPUs (AMD EPYC).", "r²SCAN single point with band energies, 4 runs (56 atoms, spin-polarised): from 24 s (3×3×3 k-mesh, bands at 11 k-points) to 42 s (54 k-points, bands at 16 k-points) on 16 vCPUs (AMD EPYC), summing to 2.2 min.", "r²SCAN+SOC single point with band energies (56 atoms, 3×3×3 k-mesh, bands at 11 k-points): 1.9 min on 16 vCPUs (AMD EPYC).", "Together these used 2.5 vCPU-hours."]}}